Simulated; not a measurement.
{"material": "amorphous SiO₂/largely crystalline HfO₂ with an oxide layer of 50% Dy and 50% Po", "family": "dipole layers between amorphous silica and largely crystalline hafnia", "design": {"dopant": "Dy", "codopant": "Po", "share": 50}, "added_cations_1e14_per_cm2": {"Dy": 3.63, "Po": 3.63}, "method": "Learned potentials made this structure. NEP89 quenched the two films, and PET-MAD relaxed them, and then, with every mass set to 25 u, melted the middle of the stack at 5000 K, held it at 3200 K for 4.5 ps, cooled it to 1400 K in 9 ps and then to 100 K, and relaxed it. r²SCAN in our DFT code at 500 eV (PAW, Γ point, dipole correction) then relaxed it for up to 12 steps, towards 0.12 eV/Å. Atoms tagged 0 stayed where the potentials put them, and those tagged 2 moved as one body. The undoped stacks' and crystalline oxides' values were calculated beforehand in our DFT code, with the same PAW files. A threshold shift is the vacuum step of a blank, which is the same stack with a layer of HfO₂, less this stack's. The learned potential is poor for open 4f shells, so it melted Y in place of Dy, and only the DFT relaxation tells the two apart. There Dy is trivalent, with its 4f electrons held in the core, so their levels are left out of the gap.", "check_against_measurements": "This method missed its check: for six elements, differences between mean shifts were 0.32 V off, where 0.25 was allowed and predicting no change gives 0.44. That supports a large change's direction, and not its size. The other quantities are unchecked. Measured with Dy alone, in other stacks: about −0.25 V from a 1 nm cap, of which an unknown share reached the interface (Van Elshocht et al., Journal of Vacuum Science and Technology B 27, 209, 2009). No measured shift was compared for Po.", "limits": "There is no silicon channel, gate metal or fixed charge, and the layer was put at the interface by hand. The potentials have no explicit long-range electrostatics. PET-MAD's energies favour large dipoles more than r²SCAN's do, so it probably exaggerates differences between layers. The slab's free faces can set its gap. The melt's height is fixed by an assumed volume for each oxide, which the added thickness mostly repeats.", "note": "This is one small glass. Its step scatters from glass to glass by 0.6 to 1.2 V, depending on the layer, so only the mean of many is a prediction. A state's shares are as our DFT code divides it among the atoms, and another division would give other shares.", "caution": "Some of these results are doubtful; see the notes after them.", "zero_of_the_shifts": "The blank only adds HfO₂ to HfO₂, which should shift nothing, yet its vacuum step lies 0.26 ± 0.05 V from that of the stack with no layer, for an unknown cause. So the zero of these shifts is unsure by about that much, and those from the blank were mostly more negative than the measured ones.", "threshold_shift_of_all_cells_V": {"mean": -0.681, "standard_error": 0.073, "cells": 126, "mean_from_the_stack_with_no_layer": -0.402}, "r2SCAN": {"vacuum_step_hafnia_less_silica_eV": -0.901, "slab_gap_eV": 3.514, "highest_filled_state_shares": {"Si": 0.0, "O": 0.95, "Hf": 0.04, "Po": 0.0, "Dy": 0.0}, "lowest_empty_state_shares": {"Si": 0.01, "O": 0.48, "Hf": 0.07, "Po": 0.42, "Dy": 0.02}, "threshold_shift_V": -1.191, "largest_force_left_eV_per_angstrom": 0.189, "dopants": {"Dy": {"effective_coordination_number": 5.48, "oxygen_bond_angstrom": 2.28, "share_of_its_oxygens_on_Si": 0.21, "share_of_its_oxygens_on_Hf": 0.63}, "Po": {"effective_coordination_number": 3.65, "oxygen_bond_angstrom": 2.084, "share_of_its_oxygens_on_Si": 0.2, "share_of_its_oxygens_on_Hf": 0.67}}, "Si_O_Si_bridges": 44, "oxygens_on_one_Si": 8, "O_O_bonds": 0}, "structure_from_the_learned_potentials": {"cell_angstrom": [10.5, 10.5, 29.0], "elements": "Si O Si Si Si O O O O Si O O Si O O O O O Si O O Si O O Si Si O Si O Si O O O O Si O O Si O Si O O O Si Si O Si Si Si O Si O O O Si O O O O O O O O Si O O O O O Si O O O Hf Hf Hf Hf Hf Hf O Hf O Hf O O O O O Hf Hf O O O O Hf O O O Hf O O O O O Hf O O O O Hf Hf Hf Hf O O O O O O O O Hf O Hf O O O Hf O O O O Hf O O O O Hf O Hf O O Hf O O O O Po O O O O Dy Dy O O Po O O Dy Dy Po O O Po O", "tags": "1111011000111011111000110010011000100100011110010011110001100100001101111212212111112121222112222111121212112122121122111121122111221122222212221111111111111111111111", "positions_angstrom": [[8.968, 8.302, 12.108], [9.383, 9.817, 12.454], [6.168, 7.546, 11.585], [2.34, 7.392, 9.417], [8.864, 7.868, 6.274], [10.297, 2.272, 11.853], [1.647, 6.276, 10.34], [5.533, 2.681, 6.611], [7.373, 4.471, 5.971], [2.384, 2.802, 8.826], [2.991, 9.841, 12.734], [9.162, 3.759, 10.184], [5.055, 4.868, 11.571], [10.433, 10.126, 8.502], [4.609, 10.163, 10.477], [8.843, 1.203, 9.753], [9.07, 8.051, 10.464], [3.355, 1.752, 9.569], [7.988, 7.468, 9.371], [9.747, 3.645, 5.322], [7.304, 3.575, 8.415], [9.928, 2.061, 5.702], [6.105, 5.99, 12.075], [9.688, 7.165, 13.025], [4.35, 5.27, 8.731], [6.373, 3.944, 7.121], [2.598, 8.679, 10.344], [0.784, 9.171, 7.49], [3.167, 4.187, 8.612], [2.04, 5.86, 11.881], [1.041, 4.599, 12.133], [6.188, 0.344, 5.592], [8.029, 0.079, 7.437], [1.421, 7.861, 8.175], [1.223, 3.101, 11.565], [2.064, 2.247, 7.363], [4.922, 0.519, 7.945], [6.176, 2.057, 11.796], [10.311, 8.581, 6.352], [8.949, 4.845, 6.104], [3.718, 6.763, 8.81], [2.08, 7.066, 12.886], [7.349, 8.231, 12.456], [8.517, 4.506, 8.942], [4.716, 0.917, 9.507], [1.906, 10.106, 6.806], [2.13, 1.106, 6.23], [8.994, 2.334, 10.889], [5.07, 1.144, 6.444], [5.334, 5.141, 7.462], [3.671, 9.245, 11.413], [4.72, 8.119, 11.97], [5.906, 1.787, 10.219], [8.001, 5.881, 9.529], [7.746, 10.481, 5.832], [3.649, 1.097, 5.646], [9.071, 6.394, 5.598], [5.259, 4.823, 9.981], [2.96, 4.324, 14.8], [9.815, 1.931, 7.331], [0.899, 1.515, 5.231], [2.338, 2.289, 12.359], [9.45, 4.824, 7.66], [9.256, 0.728, 8.27], [8.181, 7.773, 7.758], [7.981, 8.925, 5.392], [3.532, 5.177, 11.88], [7.779, 2.302, 11.971], [8.751, 1.072, 5.114], [9.864, 6.491, 14.526], [6.52, 7.836, 10.005], [1.235, 3.043, 9.921], [4.523, 7.499, 15.655], [6.903, 9.107, 23.456], [5.26, 7.789, 17.423], [8.653, 6.523, 22.357], [5.151, 1.271, 22.355], [3.432, 5.576, 19.311], [5.151, 6.52, 22.358], [8.79, 7.162, 15.532], [6.95, 5.651, 19.611], [5.095, 5.486, 17.732], [8.882, 2.442, 18.51], [10.121, 6.668, 18.118], [1.65, 10.402, 23.826], [0.167, 3.543, 19.163], [10.406, 5.114, 21.878], [1.626, 6.187, 20.136], [10.402, 9.11, 23.457], [1.651, 6.521, 22.362], [10.398, 10.364, 21.873], [3.262, 3.644, 19.212], [9.192, 3.147, 16.71], [3.4, 10.359, 21.871], [10.402, 3.857, 23.459], [6.903, 2.384, 22.067], [1.649, 2.708, 23.882], [5.131, 6.251, 20.245], [8.653, 8.071, 17.281], [2.238, 0.8, 14.819], [8.649, 6.413, 20.308], [8.653, 7.958, 23.884], [3.133, 0.826, 18.069], [5.151, 10.4, 23.828], [6.917, 0.029, 19.712], [10.403, 7.64, 22.067], [7.016, 9.102, 16.447], [5.638, 0.996, 12.867], [8.65, 10.4, 23.832], [1.448, 7.732, 17.773], [8.653, 1.272, 22.357], [3.402, 9.107, 23.455], [10.31, 10.148, 19.654], [1.652, 7.961, 23.885], [7.132, 1.384, 18.222], [10.131, 1.436, 14.705], [6.904, 10.357, 21.871], [3.401, 7.633, 22.07], [5.175, 0.898, 20.27], [8.512, 9.23, 19.222], [1.35, 8.879, 19.465], [1.896, 2.322, 18.767], [10.401, 2.392, 22.064], [1.021, 0.262, 16.327], [1.572, 0.972, 20.261], [6.903, 7.634, 22.068], [8.649, 5.15, 23.829], [8.622, 3.064, 14.915], [8.734, 1.136, 20.235], [0.85, 6.713, 15.299], [5.152, 2.708, 23.881], [3.398, 5.107, 21.875], [10.323, 5.415, 19.697], [3.51, 7.655, 18.537], [6.899, 5.108, 21.873], [3.401, 2.384, 22.068], [5.15, 5.149, 23.831], [3.4, 3.856, 23.459], [8.653, 2.708, 23.884], [1.649, 1.273, 22.353], [7.988, 4.081, 19.172], [5.152, 7.959, 23.882], [6.902, 3.856, 23.457], [1.652, 5.151, 23.838], [2.184, 5.677, 17.509], [4.894, 0.067, 15.304], [10.355, 9.166, 17.301], [1.325, 4.5, 15.948], [2.276, 9.132, 16.613], [9.679, 4.838, 14.431], [4.756, 2.844, 15.968], [7.079, 7.024, 18.134], [2.68, 8.331, 14.498], [5.146, 1.133, 17.225], [7.36, 1.414, 15.22], [7.008, 4.23, 15.119], [5.119, 4.822, 15.658], [0.003, 1.03, 18.162], [5.393, 3.432, 12.275], [3.805, 1.907, 13.97], [3.426, 9.874, 19.686], [6.735, 10.135, 14.571], [0.573, 9.428, 14.693], [5.452, 9.533, 18.551], [0.642, 0.338, 13.237], [1.603, 2.513, 16.789]]}, "structure_after_r2SCAN": {"cell_angstrom": [10.5, 10.5, 29.0], "elements": "Si O Si Si Si O O O O Si O O Si O O O O O Si O O Si O O Si Si O Si O Si O O O O Si O O Si O Si O O O Si Si O Si Si Si O Si O O O Si O O O O O O O O Si O O O O O Si O O O Hf Hf Hf Hf Hf Hf O Hf O Hf O O O O O Hf Hf O O O O Hf O O O Hf O O O O O Hf O O O O Hf Hf Hf Hf O O O O O O O O Hf O Hf O O O Hf O O O O Hf O O O O Hf O Hf O O Hf O O O O Po O O O O Dy Dy O O Po O O Dy Dy Po O O Po O", "tags": "1111011000111011111000110010011000100100011110010011110001100100001101111212212111112121222112222111121212112122121122111121122111221122222212221111111111111111111111", "positions_angstrom": [[8.899, 8.301, 12.056], [9.271, 9.823, 12.395], [6.126, 7.493, 11.549], [2.324, 7.368, 9.414], [8.864, 7.868, 6.274], [10.254, 2.183, 11.764], [1.61, 6.238, 10.312], [5.533, 2.681, 6.611], [7.373, 4.471, 5.971], [2.384, 2.802, 8.826], [3.025, 9.844, 12.726], [9.128, 3.744, 10.192], [5.022, 4.833, 11.547], [10.433, 10.126, 8.502], [4.577, 10.12, 10.424], [8.774, 1.187, 9.734], [9.02, 8.087, 10.416], [3.348, 1.751, 9.581], [7.956, 7.459, 9.349], [9.747, 3.645, 5.322], [7.304, 3.575, 8.415], [9.928, 2.061, 5.702], [6.059, 5.952, 12.078], [9.631, 7.134, 12.918], [4.35, 5.27, 8.731], [6.373, 3.944, 7.121], [2.548, 8.64, 10.374], [0.784, 9.171, 7.49], [3.167, 4.187, 8.612], [1.988, 5.791, 11.846], [1.011, 4.513, 12.112], [6.188, 0.344, 5.592], [8.029, 0.079, 7.437], [1.421, 7.861, 8.175], [1.167, 3.02, 11.52], [2.064, 2.247, 7.363], [4.922, 0.519, 7.945], [6.114, 2.023, 11.789], [10.311, 8.581, 6.352], [8.949, 4.845, 6.104], [3.718, 6.763, 8.81], [1.992, 6.962, 12.891], [7.29, 8.201, 12.409], [8.514, 4.506, 8.94], [4.702, 0.905, 9.497], [1.906, 10.106, 6.806], [2.13, 1.106, 6.23], [8.923, 2.313, 10.869], [5.07, 1.144, 6.444], [5.334, 5.141, 7.462], [3.659, 9.225, 11.393], [4.679, 8.072, 11.931], [5.899, 1.754, 10.203], [8.01, 5.876, 9.539], [7.746, 10.481, 5.832], [3.649, 1.097, 5.646], [9.071, 6.394, 5.598], [5.269, 4.811, 9.965], [2.835, 4.011, 14.604], [9.815, 1.931, 7.331], [0.899, 1.515, 5.231], [2.246, 2.153, 12.294], [9.45, 4.824, 7.66], [9.256, 0.728, 8.27], [8.181, 7.773, 7.758], [7.981, 8.925, 5.392], [3.493, 5.151, 11.816], [7.726, 2.292, 11.98], [8.751, 1.072, 5.114], [9.652, 6.386, 14.4], [6.468, 7.776, 9.968], [1.205, 3.033, 9.881], [4.296, 7.312, 15.5], [6.424, 8.813, 23.174], [4.846, 7.471, 17.333], [8.174, 6.229, 22.075], [4.671, 0.978, 22.073], [3.002, 5.2, 19.16], [4.672, 6.227, 22.076], [8.492, 7.051, 15.303], [6.489, 5.324, 19.327], [4.786, 5.142, 17.631], [8.476, 2.153, 18.196], [9.718, 6.313, 17.869], [1.17, 10.108, 23.544], [-0.246, 3.199, 19.002], [9.927, 4.821, 21.596], [1.144, 5.81, 19.839], [9.923, 8.816, 23.175], [1.172, 6.228, 22.08], [9.919, 10.07, 21.591], [2.993, 3.242, 18.982], [8.878, 3.11, 16.524], [2.92, 10.065, 21.589], [9.923, 3.564, 23.177], [6.423, 2.091, 21.785], [1.17, 2.414, 23.6], [4.697, 5.984, 20.003], [8.312, 7.804, 17.127], [2.097, 0.591, 14.839], [8.154, 6.16, 20.031], [8.174, 7.665, 23.602], [2.492, 0.457, 17.818], [4.672, 10.106, 23.545], [6.508, -0.248, 19.449], [9.923, 7.346, 21.785], [6.826, 8.988, 16.369], [5.553, 0.935, 12.805], [8.17, 10.107, 23.549], [1.061, 7.317, 17.567], [8.174, 0.978, 22.074], [2.923, 8.814, 23.173], [9.908, 9.84, 19.373], [1.172, 7.668, 23.603], [6.691, 1.144, 17.976], [10.045, 1.621, 14.429], [6.424, 10.064, 21.589], [2.922, 7.34, 21.787], [4.703, 0.657, 19.915], [8.087, 8.944, 19.022], [0.924, 8.522, 19.304], [1.438, 2.112, 18.621], [9.922, 2.098, 21.782], [0.89, -0.035, 16.325], [1.116, 0.656, 20.005], [6.423, 7.34, 21.786], [8.169, 4.856, 23.546], [8.394, 2.956, 14.69], [8.295, 0.857, 19.951], [0.581, 6.538, 15.274], [4.672, 2.414, 23.599], [2.918, 4.813, 21.593], [9.776, 5.069, 19.449], [3.079, 7.249, 18.38], [6.42, 4.814, 21.591], [2.921, 2.091, 21.786], [4.67, 4.855, 23.549], [2.921, 3.562, 23.176], [8.174, 2.415, 23.602], [1.17, 0.98, 22.071], [7.717, 3.838, 18.97], [4.673, 7.665, 23.6], [6.422, 3.562, 23.174], [1.172, 4.857, 23.556], [1.84, 5.265, 17.291], [4.705, -0.025, 15.319], [10.046, 8.88, 17.222], [1.109, 4.202, 15.634], [2.024, 8.763, 16.541], [9.432, 4.756, 14.228], [4.574, 2.623, 15.881], [6.701, 6.741, 17.889], [2.559, 8.317, 14.42], [4.584, 1.026, 17.298], [7.386, 1.178, 15.042], [6.687, 4.02, 14.824], [4.87, 4.573, 15.514], [-0.413, 0.787, 17.885], [5.322, 3.392, 12.228], [3.677, 1.647, 13.889], [2.934, 9.496, 19.461], [6.513, 9.971, 14.59], [0.338, 9.354, 14.629], [4.991, 9.229, 18.349], [0.491, 0.301, 13.2], [1.321, 2.393, 16.654]]}, "notes_on_the_results": {"known_limit": "Where our DFT code holds a lanthanide's 4f shell in the core, it uses pslibrary's PAW files with an added f projector. That projector was set by agreement with VASP, so a repeat in VASP isn't wholly independent. "}, "run_times": ["melt and quench of 2 cells with the learned potential PET-MAD, 64 runs (166 atoms): 2,064 to 7,037 s each on 4 vCPUs (AMD EPYC, Intel Xeon).", "r²SCAN relaxation in our DFT code, 128 runs (166 atoms): 518 to 2,985 s each on 16 vCPUs (AMD EPYC, Intel Xeon).", "HSE06 single point in our DFT code, 4 runs (166 atoms): 875 to 1,582 s each on 16 vCPUs (AMD EPYC, Intel Xeon)."]}